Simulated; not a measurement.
{"formula": "Tl3Ce3NpS8", "space_group": "R-3m", "property": "magnetic ordering temperature, exchange couplings and magnons", "method": {"name": "r²SCAN+rVV10 fit to collinear orders' energies, with a classical Monte Carlo", "program": "The DFT code and UppASD 6.0.2", "known_error": "Our tests had too few crystals with such spins to give its error."}, "notes": ["These values belong to the calculated collinear order, which may well not be the real one, and another order would have others.", "The Curie–Weiss temperature is much rougher than an ordering temperature, and can have the wrong sign where couplings compete.", "The remaining notes are on the crystal's structure and ground state.", "r²SCAN leaves the 4f electron of trivalent Ce at the Fermi level, which can make an insulator a metal. A partly filled 4f shell has several states in r²SCAN, and a calculation can end in one that is up to 0.1 eV per atom above the lowest.", "A partly filled 5f shell has several states in r²SCAN, and a calculation can end in one that is up to 0.1 eV per atom above the lowest, with another gap and another ranking of the magnetic orders.", "The ground state's moments on neptunium are the spins alone, without the orbital moments that spin–orbit coupling brings. The real moments on neptunium, and their order, may be quite different, or they may vanish.", "r²SCAN puts the filled 5f levels of neptunium too high and the empty ones too low, so the real gap may be much wider than r²SCAN's.", "r²SCAN+rVV10 can choose the wrong magnetic order, or give one to a crystal that really has none."], "caution": "Some of these results are doubtful; see the notes after them.", "values": {"curie_temperature_K": null}, "structure": {"cell": {"a": 8.318, "c": 22.163}, "sites": [["Tl", "9d", 0.5, 0, 0.5], ["Ce", "9e", 0.5, 0, 0], ["Np", "3a", 0, 0, 0], ["S", "6c", 0, 0, 0.2648], ["S", "18h", 0.1588, 0.8412, 0.0661]], "relaxed_in": "r²SCAN+rVV10", "starting_structure": "a calculated one from the Alexandria database"}, "ground_state": {"method": "r²SCAN+rVV10", "program": "dft", "energy_above_hull_meV_per_atom": 43, "magnetic_order": "ferrimagnetic"}, "notes_on_the_results": {"notes": ["The fit is too poor for any of the figures below to be given as a value. Such a misfit comes from couplings of more than two spins, from orbitals that are filled differently in different orders, or from longer couplings than could be fitted.", "The couplings are from the energies of collinear orders, with the relaxed crystal held. 19 runs were made, in cells of up to 30 atoms, of which 2 are left out, for moments that changed their sizes or directions. The k-meshes have 48 to 108 points.", "They are fitted to E = −Σ J e·e over pairs of unit vectors, so a positive J favours parallel spins. There are 7 couplings, out to 8.3 Å, which take in those of longer bonds. Of the couplings, 6 are too small to tell from none, and taken as none. The fit has no separate term for 2 bonds within that reach, the shortest at 8.32 Å, so their couplings are either missing or taken in by others. The fit misses the energies by 11 meV per spin, where those energies span 62 meV per spin. The spins are Ce 1.0 and Np 3.0 μB, by the orders' net moments. In this method it is a metal, whose couplings can reach much further than these cells show, so the fit is rougher than an insulator's. Spin–orbit coupling is left out, and the functional describes the f moments of Ce and Np badly, so what follows may be far from the truth.", "The chief couplings in meV, each with the first atom's number of such neighbours and how their spins lie: Ce–Np +15.2 (2 at 7.20 Å, 67% opposed).", "All of one atom's couplings add up to: Ce −10.1, Np −30.4 meV. In such a sum each counts as positive where it favours this order. In the model, parallel spins lie 30 meV per spin below this order, with the structure held.", "Cooled in UppASD, the model ends in a spiral or canted state, 30 meV per spin below this order. In that state the Ce–Np pairs at 7.20 Å that are opposed in this order have a mean cosine of +1.00.", "In a classical Monte Carlo (UppASD) the cooled state orders at 84 K, against 203 K in mean field. That state isn't the collinear order that was calculated. In one direction its order has next to no stiffness, since its layers or chains are hardly coupled or since couplings cancel, and a lone layer or chain of such spins never quite orders. So the Monte Carlo's figure is only an estimate: the temperature at which the order spreads across the finite sample that was simulated, or across one of its layers. Whether and where the real crystal orders would depend on its anisotropy and on quantum fluctuations, which are left out. The Curie–Weiss temperature is +173 K. In a ferrimagnet the Curie–Weiss temperature describes only the susceptibility far above the transition, and says little about the transition itself.", "With the same couplings, quantum spins that all had one S would have mean-field and Curie–Weiss temperatures (S + 1)/S times as large as these classical ones. But the model's moments differ in size, and if the real spins do too, no such factor holds.", "The remaining notes are on the crystal's structure and ground state.", "Against the structure on which the magnetic orders were first compared, the lowest one's relaxation shifts atoms by up to 0.09 Å."]}, "run_times": {"this_property": ["r²SCAN+rVV10 single point, 18 runs (spin-polarised): from 88 s (15 atoms, 108 k-points) to 51 min (30 atoms, 64 k-points) on 16 vCPUs (Intel Xeon), summing to 4.4 h.", "r²SCAN+rVV10 single point (30 atoms, 48 k-points, spin-polarised): 33 min on 32 vCPUs (Intel Xeon).", "r²SCAN+rVV10 single point, with its SCF unconverged (30 atoms, 48 k-points, spin-polarised): 16 min on 16 vCPUs (Intel Xeon).", "UppASD, classical Heisenberg Monte Carlo temperature scan with the model's ground state (4 spins and 6 couplings per cell, supercells of some thousands of spins): 2.8 min on 16 vCPUs (AMD EPYC).", "Together these used 93 vCPU-hours."]}}